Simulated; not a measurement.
{"step": "CH2CHCH* → CH2CHC* + H*", "face": "CoSi(100)", "about": "Part of a network of reactions for the thermal atomic layer deposition of CoSi on itself. The slab was cut from the crystal at rev-vdW-DF2's lattice (a = 4.419 Å), and is 7.5 Å thick, with its lowest 50% of atoms held and Co and Si outermost. In rev-vdW-DF2 it had the lowest surface energy, by only 1 to 3%, of 29 endings of 6 low-index faces that aren't polar, each in its smallest cell, at chemical potentials midway between those of the film's equilibria with its two neighbouring solids. In rev-vdW-DF2's tests of this slab with Cl, CO and an adatom, a finer k-mesh than the energies' moved an energy of adsorption by up to 0.008 eV (0.5%), a wider cell (where the site was the same) by 0.005 eV (0.3%), and more held layers by 0.01 eV (0.7%), where the percentages are of those energies' mean size. The clean slab has no moment in rev-vdW-DF2, but r²SCAN+rVV10 has a magnetic state that is 20 meV an atom lower, which isn't used.", "method": "Plane-wave PAW DFT in our DFT code. rev-vdW-DF2 made the structures and vibrations, from starts that learned potentials proposed, and r²SCAN+rVV10, optB88-vdW and RPBE are single points on those structures. optB88-vdW is close kin to rev-vdW-DF2, so their agreement shows little, and RPBE has no dispersion, so it binds large fragments too weakly. A star marks what is adsorbed. Each fragment is alone in its cell on a clean face, where a film that grows is crowded and rough. Energies are electronic, with no zero-point energy unless they say so. The slab is Co48Si48, with its lowest 48 atoms held, in a cell of 1.17 nm² by 22.5 Å, with a dipole correction. Its k-mesh is 2×2 shifted for structures and 3×3 for energies, which are extrapolated from a Gaussian smearing of 0.2 eV. Each energy had a search for lower electronic states. rev-vdW-DF2's also tested for a magnet, and the other methods have spin only where it found one. Wavenumbers are with the slab held still, so by the reduced mass the stretch of a bond to one of its atoms is too low, by up to about half where that atom is much the lighter. Reactants and products are each at their lowest found, and apart, from runs that aren't among those timed here. Atoms count as bonded within 1.22 times the sum of their covalent radii plus 0.1 Å, and hollows of different stacking aren't told apart.", "search": "The learned potential PET-MAD began 18 scans and 40 guesses with the bonds half made, and refined the lowest, which it also tried at 24 other places. Another learned potential climbed from 32 copies of the lowest tops. DFT tried 2 of the lowest paths, and a lower one may exist. Moves between sites and conformers are taken to be faster than the step. One calculator jumped between all these structures, which is the likely cause of any warning on its trajectory's energy.", "known_errors": ["Against 15 barriers of small molecules on Ru, Rh, Ir and NiAl, derived from measurements (three are those of functionals that match molecular beams, one of them RPBE), the mean absolute error was 0.41 eV (46% of the mean size) in rev-vdW-DF2, 0.50 (55%) in r²SCAN+rVV10, 0.35 (39%) in optB88-vdW and 0.16 (18%) in RPBE. On average rev-vdW-DF2 put the 7 from the gas 0.56 eV (77%) too low, the 5 splittings on the surface 0.29 eV (31%) too low and the 3 recombinations 0.28 eV (22%) too high. In rev-vdW-DF2, 29 differences between them of over 0.2 eV (0.87 on average) were 58% off, and 86% had the right sign. So rev-vdW-DF2 missed our pass mark (0.2 eV and 25%, with differences under 50% off and 85% right in sign). RPBE met it. Trends between faces are barely tested. No measured case had a halogen, a precursor or a large ligand, or was on Mo or a silicide.", "A random 162 steps were searched again on PET-MAD alone, about three times as hard and from another seed. In rev-vdW-DF2 its top was over 0.1 eV lower (about 14% of a typical barrier) in 24, and that much higher in 11. Only 10 of the lower ones were converged saddles that lead to the products, and those were at most 0.5 eV lower.", "As a test of the program alone, VASP made r²SCAN+rVV10 single points on the same structures for 1099 steps of smaller fragments without spin. Its barriers differed from our DFT code's by a mean 0.004 eV (0.6% of their mean size), and by at most 0.03."], "outcome": "The top is a saddle that was converged on DFT's forces, with a negative curvature along its mode. DFT relaxations from its two sides gave the structures before and after it. Those could stop at 0.05 eV/Å, so either may be a shelf and no true minimum.", "top_above_the_reactants_eV": {"rev-vdW-DF2": 0.91, "r²SCAN+rVV10": 0.98, "optB88-vdW": 0.96, "RPBE": 1.1, "range": "0.19 eV, 19% of their mean size (0.07 eV without RPBE)"}, "reaction_energy_eV": {"rev-vdW-DF2": 0.43, "r²SCAN+rVV10": 0.45, "optB88-vdW": 0.46, "RPBE": 0.59, "range": "0.16 eV, 33% of their mean size (0.03 eV without RPBE)", "signs": "agree"}, "rates": {"about": "By transition-state theory, at kT/h over the highest in free energy of the top and the two sides, with no tunnelling, diffusion or count of equivalent paths. Where two fragments meet, a constant is per site, and is to be multiplied by both coverages. The adsorbate's atoms vibrate harmonically on a rigid slab, with imaginary modes and those under 50 cm⁻¹ raised to that, which understates the entropy of what is loosely bound.", "°C": [200, 300, 400], "forward": {"rev-vdW-DF2_zero_point_change_to_the_top_eV": -0.17, "rev-vdW-DF2_prefactor_over_the_top_at_300_°C_per_s": "8.1e+12", "log10_rate_constant_per_s": {"rev-vdW-DF2": [4.9, 6.4, 7.4], "r²SCAN+rVV10": [4.2, 5.8, 6.9], "optB88-vdW": [4.4, 5.9, 7.0], "RPBE": [2.9, 4.7, 6.0], "range": [2.0, 1.7, 1.4], "range_without_RPBE": [0.7, 0.6, 0.5]}}, "backward": {"rev-vdW-DF2_zero_point_change_to_the_top_eV": -0.03, "rev-vdW-DF2_prefactor_over_the_top_at_300_°C_per_s": "9.8e+12", "log10_rate_constant_per_s": {"rev-vdW-DF2": [8.1, 9.0, 9.7], "r²SCAN+rVV10": [7.6, 8.6, 9.3], "optB88-vdW": [7.9, 8.9, 9.5], "RPBE": [7.9, 8.8, 9.5], "range": [0.5, 0.4, 0.4], "range_without_RPBE": [0.5, 0.4, 0.4]}}}, "in_rev-vdW-DF2": {"apart": {"CH2CHCH*": "C to 1 Co and 1 Si; C to 1 Co (×2)", "CH2CHC*": "C to 2 Co and 2 Si; C to 1 Co (×2)", "H*": "H to 1 Co and 1 Si"}, "along_the_path": {"before": {"eV_against_the_top_on_the_structures_mesh": -0.31, "parting_C1–H2_Å": 1.12, "bonded": "C to 1 Co and 2 Si; C to 1 Co (×2)"}, "top": {"eV_against_the_top_on_the_structures_mesh": 0.0, "parting_C1–H2_Å": 1.56, "bonded": "C to 1 Co and 2 Si; H to 1 Co; C to 1 Co (×2)"}, "after": {"eV_against_the_top_on_the_structures_mesh": -0.4, "parting_C1–H2_Å": 2.63, "bonded": "C to 2 Co and 2 Si; H to 1 Co; C to 1 Co (×2)"}}, "at_the_top": {"bonds_to_the_slab_Å": {"C1–Si(s)": [1.86, 2.06], "C1–Co(s)": [1.97], "H2–Co(s)": [1.55], "C3–Co(s)": [2.27], "C5–Co(s)": [2.12]}, "own_bonds_Å": {"C1–C3": 1.48, "C3–H4": 1.09, "C3–C5": 1.41, "C5–H6": 1.09, "C5–H7": 1.09}, "bader_charge_e": -1.38, "bader_charges_e": {"C1": -1.24, "H2": -0.07, "C3": -0.06, "H4": 0.05, "C5": -0.14, "H6": 0.04, "H7": 0.04}, "work_function_eV": {"clean": 4.79, "with_it": 4.59}, "d_band_centre_of_the_bonded_atoms_when_clean_eV": -1.05, "largest_move_of_a_slab_atom_Å": 0.29, "wavenumbers_cm-1": "775i 160 230 296 316 404 496 515 660 705 861 888 975 1111 1223 1346 1449 1755 3025 3033 3119", "structure_Å": "C1 0.00 0.00 0.81; H2 1.38 0.19 1.52; C3 -0.80 -0.95 1.61; H4 -1.75 -0.55 1.98; C5 -0.42 -2.23 2.04; H6 -1.03 -2.72 2.80; H7 0.63 -2.53 2.01; Si(s) 0.20 -1.16 -0.88; Si(s) -0.45 1.66 0.11; Co(s) 1.80 0.24 0.04; Co(s) -1.28 -2.60 0.13"}}, "run_times": ["a search for a fragment's poses with the learned potential PET-MAD (103 atoms): 492 s on 16 vCPUs (AMD EPYC).", "a search for a step's saddles with the learned potential PET-MAD (103 atoms): 1,178 s on 16 vCPUs (AMD EPYC).", "rev-vdW-DF2 search for a saddle and its ends in our DFT code, with the learned potential PET-MAD choosing the steps (103 atoms): 736 s on 16 vCPUs (AMD EPYC).", "rev-vdW-DF2 relaxation of a slab in our DFT code (96 atoms): 26 s on 16 vCPUs (AMD EPYC).", "rev-vdW-DF2 single point on a slab in our DFT code, with a search for lower electronic states, 3 runs (96 to 103 atoms): 20 to 613 s each on 16 vCPUs (AMD EPYC).", "r²SCAN+rVV10 single point on a slab in our DFT code, with a search for lower electronic states, 2 runs (96 to 103 atoms): 140 to 224 s each on 16 vCPUs (AMD EPYC).", "optB88-vdW single point on a slab in our DFT code, with a search for lower electronic states, 2 runs (96 to 103 atoms): 38 to 107 s each on 16 vCPUs (AMD EPYC).", "RPBE single point on a slab in our DFT code, with a search for lower electronic states, 2 runs (96 to 103 atoms): 33 to 69 s each on 16 vCPUs (AMD EPYC).", "searches for saddles and their ends with a learned potential, and not DFT (103 atoms): 17 s on one shared H100.", "rev-vdW-DF2 force constants of an adsorbate by finite differences in our DFT code, 2 runs (103 atoms): 393 to 451 s each on 16 vCPUs (AMD EPYC)."]}